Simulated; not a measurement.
{"formula": "Sc6PdGe2", "space_group": "P-62m", "property": "plasma frequency and Fermi velocity", "method": {"name": "r²SCAN", "program": "The DFT code and BoltzTraP2 26.3.1", "known_error": "In our tests on 28 metals, its plasma frequencies missed the measured ones by 13% in the median and were mostly too high, most of all in the magnets Fe and FeSn, at 1.7 and 2.6 times the measured."}, "notes": ["BoltzTraP2 interpolated the bands from 108 irreducible k-points. The sums over the Fermi surface are at 300 K, without spin–orbit coupling. The plasma frequency is Drude's, unscreened. All electrons are taken to have one mean free path λ, which isn't calculated. Correlations that make electrons heavier are left out.", "These are the figures of the magnetic order that is given, and can change much with that order.", "The remaining notes are on the crystal's structure and ground state.", "r²SCAN can give a metal moments that are too large, or that the real one lacks, and can choose the wrong order."], "structure": {"cell": {"a": 7.45, "c": 3.892}, "sites": [["Sc", "3f", 0.4075, 0, 0], ["Sc", "3g", 0.7426, 0, 0.5], ["Pd", "1a", 0, 0, 0], ["Ge", "2d", "1/3", "2/3", 0.5]], "relaxed_in": "r²SCAN", "starting_structure": "a calculated one from the Open Quantum Materials Database"}, "values": {"plasma_frequency_eV": 2.0, "rms_fermi_velocity_1e5_m_per_s": 2.49, "resistivity_times_mean_free_path_1e-16_ohm_m2": 35.2, "lowest_plasma_frequency_eV": 1.18, "highest_plasma_frequency_eV": 3.03, "resistivity_times_mean_free_path_along_best_axis_1e-16_ohm_m2": 16.9, "resistivity_times_mean_free_path_along_worst_axis_1e-16_ohm_m2": 76.7, "spin_polarisation_of_current_percent": 27}, "ground_state": {"method": "r²SCAN", "program": "dft", "energy_above_hull_meV_per_atom": 62, "magnetic_order": "ferromagnetic"}, "notes_on_the_results": {"notes": ["The plasma frequency is 1.18 eV in the ab plane and 3.03 along c, with a root mean square of 2.00.", "The resistivity times λ is 76.7 × 10⁻¹⁶ Ω m² in the ab plane and 16.9 along c, with a harmonic mean of 35.2.", "The mean plasma frequency is 1.59 eV for the majority spin and 1.21 eV for the minority spin, which add in squares. In these sums the two spins have 0.46 and 0.06 states per eV and atom, with root-mean-square velocities of 2.10 and 4.46 × 10⁵ m/s. With one relaxation time, the current's spin polarisation is 27%, in favour of the majority spin."]}, "run_times": {"this_property": ["r²SCAN single point with band energies, 3 runs (9 atoms, 637 k-points, spin-polarised): from 20 s (bands at 56 k-points) to 48 s (bands at 320 k-points) on 16 vCPUs (AMD EPYC), summing to 97 s.", "BoltzTraP2, band interpolation and Boltzmann transport, 2 runs (9 atoms, 14 bands): 5 s (56 irreducible k-points) and 5 s (108 irreducible k-points) on 4 vCPUs (AMD EPYC).", "Together these used 27 vCPU-minutes."]}}